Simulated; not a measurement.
{"material": "amorphous BLaO₃ on GaSb", "family": "amorphous insulators on silicon, germanium and other cubic channels", "design": {"channel": "GaSb", "host": "La", "guest": "B", "share": 0.5, "nitrogen": 0}, "what": "one cell of amorphous BLaO₃", "formula": "La21B21O63", "method": "Quenched from the melt with the learned potential PET-MAD, which also gave the vibrations, and relaxed with its cell in r²SCAN (our DFT code). The gap with vibrations is from one snapshot, so its difference from the gap at rest is noisy. A gap is at Γ. It passes over one filled level for every 20 anions, and up to as many empty ones that are spread over fewer than ten atoms. The optical permittivity is from r²SCAN in VASP.", "check_against_measurements": {"summary": "This method failed its check, against internal photoemission from one group on 12 channels and photoemission from seven groups on silicon. Between channels, a change in the insulator's conduction edge over the channel's valence edge was 0.68 eV off (root mean square), where 0.5 was allowed and predicting no change gives 0.70. A change of insulator was 0.69 eV off for electrons, against 0.64, and 0.87 for holes, against 0.92. Without silica, both were about twice as far off as predicting no change. Against internal photoemission, the conduction edges of insulators other than silica lay 0.5 eV too low on silicon, on average, and 0.5 eV too high on germanium. Barriers for holes were 0.7 eV too high on average, and Al₂O₃'s and HfO₂'s on silicon 0.9 to 2.3 eV too high. Nine of the alloy channels weren't compared, SiGe among them. The channel's gap, which the barrier for electrons subtracts, is unchecked, as are the density, the permittivity and the bonds.", "properties": {}}, "caveats": ["By our own rule, a cell is partly crystallised if its cations' strongest Bragg peak is over half a perfect crystal's. Glassy ones have 0.15 to 0.4 of it, and some lie between.", "The hybrid's gaps of these glasses can miss those of real films by about 2 eV either way. Silica's is 9.9 eV against a measured 8.9 (Afanas'ev and Stesmans, 2000)."], "quench_ps": 14.4, "partly_crystallised": false, "density_g_cm3": 4.764, "optical_permittivity_zz": 3.345, "gap_ev": {"r2scan": 4.888, "hse06": 5.988, "dielectric_dependent_pbe0": 7.203, "dielectric_dependent_pbe0_with_vibrations": 6.919}, "cations": {"B": {"anions_around": 3.0, "median_bond_angstrom": 1.376}, "La": {"anions_around": 7.762, "median_bond_angstrom": 2.534}}, "largest_force_left_ev_angstrom": 0.05, "structure_from_learned_potential": {"lattice_angstrom": [[11.382, 0.0, 0.0], [0.0, 11.382, 0.0], [0.0, 0.0, 11.382]], "sites_fractional": [["B", 0.9393, 0.5673, 0.6828], ["O", 0.1658, 0.3736, 0.3184], ["B", 0.1036, 0.4094, 0.9835], ["La", 0.2646, 0.1807, 0.6194], ["B", 0.8095, 0.3393, 0.3248], ["La", 0.1089, 0.2433, 0.1791], ["O", 0.3763, 0.0206, 0.584], ["La", 0.0035, 0.0063, 0.9562], ["La", 0.944, 0.9278, 0.2521], ["O", 0.879, 0.5442, 0.7821], ["La", 0.0244, 0.3657, 0.4528], ["O", 0.3519, 0.5218, 0.5096], ["O", 0.9505, 0.6745, 0.6285], ["O", 0.7883, 0.8393, 0.5397], ["O", 0.0558, 0.5771, 0.3998], ["O", 0.424, 0.3961, 0.2659], ["O", 0.7409, 0.9505, 0.2794], ["B", 0.2087, 0.1527, 0.871], ["O", 0.998, 0.3544, 0.0017], ["O", 0.9525, 0.1099, 0.1275], ["La", 0.1411, 0.7223, 0.0183], ["B", 0.5874, 0.7515, 0.7247], ["O", 0.3299, 0.2239, 0.1845], ["B", 0.8367, 0.7773, 0.0397], ["B", 0.2085, 0.8535, 0.7658], ["O", 0.6541, 0.0968, 0.1065], ["La", 0.9749, 0.8826, 0.6321], ["O", 0.1017, 0.8958, 0.1077], ["O", 0.5995, 0.2572, 0.9904], ["O", 0.8067, 0.4248, 0.4097], ["O", 0.5472, 0.5391, 0.0822], ["O", 0.4992, 0.8781, 0.9179], ["La", 0.3806, 0.3135, 0.9846], ["O", 0.8728, 0.9921, 0.7663], ["B", 0.224, 0.5051, 0.8237], ["O", 0.3211, 0.1648, 0.8256], ["La", 0.945, 0.3368, 0.7952], ["La", 0.4993, 0.0033, 0.7436], ["B", 0.3819, 0.8612, 0.9215], ["O", 0.7344, 0.4584, 0.1164], ["O", 0.3196, 0.8446, 0.0213], ["O", 0.1413, 0.0615, 0.3075], ["B", 0.6991, 0.1888, 0.6492], ["B", 0.691, 0.8811, 0.5932], ["O", 0.9159, 0.3104, 0.2731], ["B", 0.091, 0.0648, 0.4181], ["O", 0.9201, 0.7109, 0.9855], ["O", 0.5512, 0.404, 0.8542], ["B", 0.6422, 0.514, 0.1577], ["O", 0.3421, 0.5953, 0.0819], ["O", 0.9244, 0.7177, 0.3169], ["O", 0.6237, 0.1602, 0.7357], ["O", 0.8431, 0.8962, 0.0565], ["La", 0.6189, 0.8912, 0.1273], ["La", 0.7473, 0.5762, 0.93], ["O", 0.4658, 0.9508, 0.2766], ["O", 0.2323, 0.6104, 0.7707], ["O", 0.609, 0.6637, 0.8028], ["La", 0.4151, 0.8488, 0.4656], ["La", 0.1733, 0.6382, 0.5685], ["La", 0.2634, 0.5442, 0.2872], ["O", 0.674, 0.2194, 0.5377], ["O", 0.6689, 0.8434, 0.7116], ["O", 0.1133, 0.4762, 0.8795], ["La", 0.4767, 0.5335, 0.7047], ["B", 0.6362, 0.3368, 0.8997], ["O", 0.2052, 0.3877, 0.5724], ["O", 0.4093, 0.3376, 0.5834], ["O", 0.0906, 0.6432, 0.2053], ["O", 0.1926, 0.1319, 0.99], ["O", 0.1, 0.1613, 0.4904], ["B", 0.0213, 0.6471, 0.3048], ["O", 0.1118, 0.8591, 0.8374], ["B", 0.8444, 0.1058, 0.7818], ["B", 0.4011, 0.2765, 0.2692], ["O", 0.4581, 0.2106, 0.3524], ["B", 0.4508, 0.6062, 0.1193], ["O", 0.2715, 0.7241, 0.4143], ["B", 0.5666, 0.6598, 0.2944], ["O", 0.1958, 0.3964, 0.0555], ["O", 0.1133, 0.1667, 0.7968], ["O", 0.1918, 0.8365, 0.6478], ["La", 0.7776, 0.6365, 0.4626], ["O", 0.4903, 0.75, 0.6544], ["O", 0.0216, 0.9708, 0.452], ["La", 0.3022, 0.0046, 0.1596], ["O", 0.5914, 0.7276, 0.3845], ["O", 0.6291, 0.531, 0.5632], ["O", 0.7112, 0.2765, 0.2929], ["O", 0.8229, 0.1812, 0.6832], ["La", 0.5747, 0.3817, 0.4362], ["O", 0.4762, 0.6825, 0.2151], ["O", 0.7305, 0.7242, 0.0736], ["B", 0.3204, 0.4127, 0.5506], ["O", 0.4606, 0.1042, 0.0226], ["O", 0.3124, 0.4271, 0.8259], ["B", 0.5688, 0.1443, 0.0393], ["O", 0.992, 0.4715, 0.6306], ["O", 0.8623, 0.1566, 0.8886], ["O", 0.6108, 0.9554, 0.5468], ["La", 0.6231, 0.0815, 0.37], ["O", 0.753, 0.3593, 0.89], ["O", 0.3225, 0.8717, 0.8103], ["La", 0.807, 0.2486, 0.0892], ["O", 0.6351, 0.5584, 0.2736]]}, "structure_after_r2scan": {"lattice_angstrom": [[10.815, -0.413, 0.138], [-0.413, 12.005, 0.203], [0.138, 0.203, 11.167]], "sites_fractional": [["B", 0.9139, 0.5756, 0.6921], ["O", 0.134, 0.3834, 0.3479], ["B", 0.1174, 0.4173, 0.026], ["La", 0.28, 0.1593, 0.5902], ["B", 0.7833, 0.3314, 0.3138], ["La", 0.1068, 0.2403, 0.2173], ["O", 0.4085, 0.0203, 0.5627], ["La", 0.0102, 0.0088, 0.9549], ["La", 0.9269, 0.9289, 0.2644], ["O", 0.9175, 0.5598, 0.8122], ["La", 0.9779, 0.3484, 0.4789], ["O", 0.2927, 0.508, 0.5407], ["O", 0.9234, 0.679, 0.6344], ["O", 0.8097, 0.8414, 0.4921], ["O", 0.0207, 0.5883, 0.4083], ["O", 0.4092, 0.3861, 0.2882], ["O", 0.729, 0.0054, 0.2544], ["B", 0.2464, 0.1163, 0.8473], ["O", 0.0069, 0.3552, 0.0301], ["O", 0.9628, 0.1104, 0.1238], ["La", 0.1373, 0.7268, 0.0215], ["B", 0.6091, 0.747, 0.7102], ["O", 0.3327, 0.2169, 0.1939], ["B", 0.822, 0.7775, 0.0481], ["B", 0.21, 0.8547, 0.7631], ["O", 0.6898, 0.0782, 0.9986], ["La", 0.9645, 0.8819, 0.6531], ["O", 0.0997, 0.8982, 0.111], ["O", 0.5962, 0.2509, 0.9759], ["O", 0.786, 0.421, 0.3876], ["O", 0.5253, 0.5412, 0.0846], ["O", 0.5188, 0.8838, 0.9031], ["La", 0.3779, 0.2921, 0.9809], ["O", 0.8773, 0.0242, 0.7549], ["B", 0.2332, 0.5188, 0.8566], ["O", 0.3631, 0.1546, 0.8047], ["La", 0.9801, 0.371, 0.806], ["La", 0.5333, 0.0021, 0.7267], ["B", 0.3937, 0.8679, 0.9146], ["O", 0.7137, 0.4616, 0.1198], ["O", 0.3329, 0.8533, 0.0212], ["O", 0.1335, 0.0466, 0.3036], ["B", 0.7308, 0.2029, 0.6381], ["B", 0.7146, 0.8737, 0.5583], ["O", 0.8946, 0.2878, 0.2832], ["B", 0.0875, 0.0637, 0.4175], ["O", 0.9093, 0.7168, 0.9972], ["O", 0.5679, 0.4103, 0.8551], ["B", 0.6212, 0.5152, 0.1624], ["O", 0.3248, 0.6156, 0.0759], ["O", 0.92, 0.7237, 0.2947], ["O", 0.6514, 0.1672, 0.7274], ["O", 0.8394, 0.8901, 0.0679], ["La", 0.6094, 0.9056, 0.1116], ["La", 0.745, 0.5771, 0.9406], ["O", 0.4564, 0.9506, 0.2799], ["O", 0.2453, 0.6102, 0.7827], ["O", 0.6275, 0.6641, 0.7922], ["La", 0.4206, 0.8384, 0.4631], ["La", 0.1536, 0.646, 0.5788], ["La", 0.2531, 0.5366, 0.2982], ["O", 0.7022, 0.2268, 0.5236], ["O", 0.7061, 0.8304, 0.6813], ["O", 0.1278, 0.505, 0.9368], ["La", 0.4687, 0.5362, 0.7101], ["B", 0.6496, 0.3404, 0.8969], ["O", 0.1532, 0.3586, 0.6301], ["O", 0.3754, 0.3442, 0.604], ["O", 0.0889, 0.6305, 0.2063], ["O", 0.2171, 0.1263, 0.9702], ["O", 0.097, 0.1698, 0.4591], ["B", 0.0103, 0.6489, 0.3003], ["O", 0.1068, 0.8495, 0.8377], ["B", 0.8843, 0.1356, 0.7672], ["B", 0.3852, 0.272, 0.2896], ["O", 0.4181, 0.2099, 0.3894], ["B", 0.4382, 0.617, 0.1148], ["O", 0.271, 0.7066, 0.4202], ["B", 0.5647, 0.6633, 0.2894], ["O", 0.214, 0.3901, 0.091], ["O", 0.1579, 0.079, 0.77], ["O", 0.1937, 0.835, 0.644], ["La", 0.7878, 0.6266, 0.4551], ["O", 0.503, 0.7476, 0.6473], ["O", 0.0275, 0.9748, 0.4773], ["La", 0.2926, 0.0025, 0.1557], ["O", 0.5993, 0.7305, 0.3754], ["O", 0.6133, 0.5265, 0.5573], ["O", 0.6759, 0.2752, 0.2781], ["O", 0.8617, 0.2129, 0.6696], ["La", 0.562, 0.3777, 0.4464], ["O", 0.4718, 0.6872, 0.2104], ["O", 0.7037, 0.729, 0.0723], ["B", 0.2698, 0.4021, 0.5914], ["O", 0.4736, 0.0879, 0.0375], ["O", 0.3056, 0.4318, 0.8487], ["B", 0.5852, 0.1318, 0.9994], ["O", 0.9186, 0.4823, 0.6239], ["O", 0.926, 0.1828, 0.8695], ["O", 0.6327, 0.9487, 0.5297], ["La", 0.5981, 0.0899, 0.3754], ["O", 0.7741, 0.3608, 0.895], ["O", 0.3305, 0.8771, 0.8042], ["La", 0.8142, 0.2329, 0.0835], ["O", 0.6176, 0.5601, 0.278]]}, "run_times": ["r²SCAN and HSE06 on the channel's crystal in our DFT code (8 atoms): 64 s on 16 vCPUs (AMD EPYC).", "melt, quench and vibrations of the glass with PET-MAD, 6 runs (105 atoms): 2,543 to 3,599 s each on 4 vCPUs (AMD EPYC).", "r²SCAN relaxation of the glass in our DFT code, 6 runs (105 atoms): 509 to 1,582 s each on 16 vCPUs (AMD EPYC, Intel Xeon).", "levels of the glass in our DFT code, once with HSE06 and twice with dielectric-dependent PBE0, 6 runs (105 atoms): 310 to 677 s each on 16 vCPUs (AMD EPYC, Intel Xeon).", "melt and quench of the insulator on the channel with PET-MAD, 10 runs (260 atoms): 975 to 1,771 s each on 16 vCPUs (AMD EPYC).", "r²SCAN relaxation of the stack in our DFT code, 10 runs (260 atoms): 369 to 1,044 s each on 16 vCPUs (AMD EPYC, Intel Xeon)."]}